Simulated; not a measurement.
{"property": "core-level binding energies and their shifts (XPS)", "surface": "bare C54-TiSi₂(001)", "species": "MeOH (methanol), adsorbed whole. Its O is bonded to 1 Ti of the surface.", "structure_from": "r²SCAN+rVV10 in our DFT code relaxed it, after a search with a learned potential. It's the lowest structure found in which the adsorbate stays whole, and its reactions, which may lead lower, weren't searched for. In that functional it lies at -1.18 eV from the clean slab and the free adsorbate.", "series": ["Core levels after adsorption of water and the alcohols, ROH, on bare C54-TiSi₂(001), changing the group R", "Core levels after adsorption of MeOH on bare silicides and aluminides, changing the compound"], "slab": "The slab was cut from the bulk crystal, with 4 atomic layers. The lowest 2 are held at the bulk's places. Here its cell has 32 Ti, 64 Si, C, O and 4 H in all, on 1.57 nm², which makes 0.64 of the added species per nm². This four-layer slab takes a slight (2×1) distortion, which is calculated and not a measured one. The clean face is metastable, as a rearranged form of a slab of 96 atoms lies about 1.1 eV lower in r²SCAN+rVV10.", "definition": "A binding energy is the energy that takes one electron out of that atom's core shell, with the other electrons relaxed and the nuclei held, as in the main line of an X-ray photoelectron spectrum (XPS). It counts from the Fermi level. For a shift from a gas, the clean face's work function is added. A shift is this line less the other, so that a positive one is a higher binding energy. Its initial-state part is the change in the depth of the shell's Kohn–Sham level without a hole, and its final-state part is the rest, which is negative where the hole is better screened. Satellites, multiplets and vibrations are left out.", "method": "Plane-wave PAW DFT in VASP 6.6.1, in r²SCAN, RPBE and PBEsol, all on that one structure, with a cutoff of 450 eV, real-space projectors, Gaussian smearing of 0.15 eV, a Γ-centred 3×3 mesh, and the Coulomb kernel cut off across the vacuum. The PAW files are Ti_sv, Si_GW, C, O and H. Each energy is the difference of two self-consistent total energies, with and without the hole (ΔSCF). The hole is spherical and has no spin, and the rest of the core is frozen. The runs have no spin. The electron goes to the Fermi level. Our own classical correction, for a charge and its mirror image with the calculated dipole, takes out the repulsion of the hole's periodic images. Charges are Bader's, from critic2, and count the hole's own. They're only a rough guide to a shift, since a hole makes its atom's basin swell, and the border between two atoms of one element moves easily. So a species' gain of Bader electrons overstates what the hole draws from the slab, most of all where its atom is bonded to the surface. A bond here is a distance within about 0.4 Å of the sum of two covalent radii.", "scale": "The calculation gives only differences, so each functional is made to match one measured line of each element, which no shift depends on: O 1s at 539.9 eV in H2O gas (as given by Ozaki et al., 2016); C 1s at 290.84 eV in CH4 gas (as given by Wang and Chong, 2025); Ti 2p3/2 at 453.8 eV from the Fermi level in titanium (as given by the X-Ray Data Booklet); Si 2p3/2 at 107.1 eV in SiH4 gas (our estimate from the 107.3 eV that Ozaki et al., 2016 give for Si 2p, which we take for the doublet's centre).", "known_errors": "Our lab check was on faces of metals, clean and with atoms or small molecules. r²SCAN missed 19 measured shifts of the substrate's own top atoms by 0.07 eV on average, or 20% of their mean size (RPBE by 0.06 eV and PBEsol by 0.06 eV), and by 0.1 at most, and had the right sign in 15 of the 15 of 0.2 eV or more. It missed 34 binding energies by 0.20 eV on average, or 0.05% (RPBE by 0.26 eV and PBEsol by 0.27 eV), and by 0.7 at most. In a change of those from one species or surface to another it missed by 0.29 eV, or 23% of the changes' mean size. That met our own marks. It had no case like this one, with such a species on this sort of substrate, so these values' errors may be larger. The scale of Ti is set in a metallic crystal, and carries over to other materials less well. On such scales r²SCAN's binding energies of gases were off from measurements by -0.1 to +0.1 eV for Sn, -1.2 to -0.3 eV for Ti, -1.1 to -0.3 eV for Cr, +0.3 to +0.4 eV for Fe and +0.2 to +0.9 eV for Co (at most 0.3%), and no other element was tested. A distance between such a line and another element's has that error too, and shifts between like compounds should be surer. On the molecules by which we chose the PAW files, r²SCAN's shifts differed on average from those of all-electron PySCF, whose whole core relaxes, by 0.03 eV for O (2%; 8 molecules; 0.05 eV in the final-state part alone), 0.05 eV for C (1%; 10 molecules; 0.03 eV in the final-state part alone), 0.09 eV for Ti (3%; 3 molecules; 0.10 eV in the final-state part alone) and 0.18 eV for Si (7%; 6 molecules; 0.11 eV in the final-state part alone). In tests on Al, Cu or Ru, a line moved by 0.02 eV on average and 0.07 at most with the holes twice as far apart, at the same coverage (6 holes, in PBEsol); by 0.01 eV on average and 0.02 at most with a finer k-mesh (6 holes, in PBEsol); by 0.04 eV on average and 0.14 at most with a cutoff of 600 eV and exact projectors (6 holes, in r²SCAN). At the top of a tall species the holes' distance moved one by 0.11 eV. No thicker slab of a metal was tested. No shift of a surface species from a free molecule was checked against measurements, and such a one also has the error of the face's vacuum level. The lines are for this coverage, and include the field of the species in the other cells. In three PBEsol tests outside metals, a quarter of the coverage moved a line by 0.14 to 0.37 eV, or 14 to 27% of the species' change to the vacuum level. A line also depends on its structure: bonds 0.02 Å shorter moved one molecule's Hf 4f by 0.22 eV.", "substrate": {"about": "Its own lines are of a hole in a supercell of 108 atoms of the bulk crystal, at the slab's calculated lattice. The scales' crystals have lattices of their own, so even a pure metal's line can differ a little from the one that sets its scale.", "binding_energy_eV": {"Ti 2p3/2": {"r²SCAN": 453.35, "RPBE": 453.39, "PBEsol": 453.36}, "Si 2p3/2": {"r²SCAN": 98.97, "RPBE": 99.08, "PBEsol": 99.16}}, "clean_face's_work_function_eV": {"r²SCAN": 3.76, "RPBE": 3.66, "PBEsol": 3.84}, "work_function_with_the_species_in_r²SCAN_eV": 3.28}, "lines": [{"line": "O 1s", "atom": "O1", "which_is": "O in MeOH, bonded to H and C, and to Ti of the surface", "atoms_like_it_with_itself": 1, "bond_lengths_ang": {"H": [0.97], "C": [1.44], "surface Ti": [2.16]}, "height_over_the_clean_face's_outermost_heavy_atom_ang": 2.2, "binding_energy_eV": {"r²SCAN": 534.36, "RPBE": 534.2, "PBEsol": 534.26}, "shifts": [{"from": "free MeOH's O bonded to H and C", "eV": {"r²SCAN": -0.99, "RPBE": -1.22, "PBEsol": -1.08}, "initial-state_part_in_r²SCAN_eV": 2.15, "final-state_part_in_r²SCAN_eV": -3.14}], "in_r²SCAN": {"bader_charge_without_and_with_the_hole_e": [-1.25, -0.86], "species'_gain_of_bader_electrons_with_the_hole": 0.51, "correction_for_the_hole's_images_already_included_eV": -0.01}}, {"line": "C 1s", "atom": "C2", "which_is": "C in MeOH, bonded to 3 H and O", "atoms_like_it_with_itself": 1, "bond_lengths_ang": {"H": [1.09, 1.09, 1.09], "O": [1.44]}, "height_over_the_clean_face's_outermost_heavy_atom_ang": 3.2, "binding_energy_eV": {"r²SCAN": 287.43, "RPBE": 287.26, "PBEsol": 287.2}, "shifts": [{"from": "free MeOH's C bonded to 3 H and O", "eV": {"r²SCAN": -1.31, "RPBE": -1.51, "PBEsol": -1.43}, "initial-state_part_in_r²SCAN_eV": 1.18, "final-state_part_in_r²SCAN_eV": -2.49}], "in_r²SCAN": {"bader_charge_without_and_with_the_hole_e": [0.39, -0.68], "species'_gain_of_bader_electrons_with_the_hole": 0.48, "correction_for_the_hole's_images_already_included_eV": -0.04}}, {"line": "Ti 2p3/2", "atom": "Ti3", "which_is": "surface Ti bonded to 8 Si, and to O of the species", "atoms_like_it_with_itself": 1, "bond_lengths_ang": {"Si": "2.56 to 2.93", "species O": [2.16]}, "height_over_the_clean_face's_outermost_heavy_atom_ang": 0.0, "binding_energy_eV": {"r²SCAN": 454.02, "RPBE": 454.01, "PBEsol": 453.98}, "shifts": [{"from": "the substrate's own line", "eV": {"r²SCAN": 0.67, "RPBE": 0.62, "PBEsol": 0.62}, "initial-state_part_in_r²SCAN_eV": 1.03, "final-state_part_in_r²SCAN_eV": -0.36}], "in_r²SCAN": {"bader_charge_without_and_with_the_hole_e": [1.33, 0.93], "correction_for_the_hole's_images_already_included_eV": 0.0}}], "agreement_of_the_functionals": {"shifts_whose_sign_they_agree_on": 3, "shifts_whose_sign_they_disagree_on": 0, "their_mean_span": "0.16 eV, or 17% of the shifts' mean size"}, "clean_face's_top_atoms'_binding_energies_in_r²SCAN_eV": ["Ti bonded to 8 Si, 0.1 Å deep: 453.74", "Ti bonded to 10 Si, 2.2 Å deep: 453.35", "Ti bonded to 10 Si, 2.1 Å deep: 453.68"], "structure": {"about": "In Å, with z along the outward normal. The atoms with lines are numbered, and the rest of the species and the slab's nearest atoms follow.", "cell_ang": [[12.547, 0.0, 0.0], [-1.763, 12.492, 0.0], [0.0, 0.0, 21.0]], "atoms": ["O1 0.00 0.00 0.00", "C2 0.89 -0.52 1.01", "Ti3 0.27 -0.13 -2.14", "H 1.86 -0.02 0.94", "H 0.44 -0.38 1.99", "H 1.01 -1.58 0.79", "H -0.19 0.93 0.18", "Si -0.17 1.17 -4.30", "Si 1.09 -2.59 -2.24", "Si 0.77 -1.44 -4.35", "Si 2.18 1.80 -2.18", "Si 3.04 -0.58 -2.18", "Si -2.49 0.56 -2.27", "Si -0.63 2.58 -2.14", "Si -1.44 -2.51 -2.25", "Ti -1.93 -0.96 -4.28", "Ti 2.56 0.60 -4.39"]}, "run_times": ["the ground state of a slab in VASP, in PBEsol and then RPBE and then r²SCAN (102 atoms): 2,617 s on 16 vCPUs (AMD EPYC).", "a core hole of a slab in VASP, in PBEsol and then RPBE and then r²SCAN, 3 runs (102 atoms): 2,508 to 3,664 s each on 16 vCPUs (AMD EPYC)."]}